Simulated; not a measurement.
{"material": "amorphous SiO₂/largely crystalline HfO₂ with an oxide layer of 75% Sc and 25% In", "family": "dipole layers between amorphous silica and largely crystalline hafnia", "design": {"dopant": "Sc", "codopant": "In", "share": 25}, "added_cations_1e14_per_cm2": {"In": 1.81, "Sc": 5.44}, "method": "Learned potentials made this structure. NEP89 quenched the two films, and PET-MAD relaxed them, and then, with every mass set to 25 u, melted the middle of the stack at 5000 K, held it at 3200 K for 4.5 ps, cooled it to 1400 K in 9 ps and then to 100 K, and relaxed it. r²SCAN at 500 eV (PAW, Γ point, dipole correction) then relaxed it for up to 12 steps, towards 0.12 eV/Å. Atoms tagged 0 stayed where the potentials put them, and those tagged 2 moved as one body. The undoped stacks' and crystalline oxides' values were calculated beforehand in the DFT code, with the same PAW files. A threshold shift is the vacuum step of a blank, which is the same stack with a layer of HfO₂, less this stack's.", "check_against_measurements": "This method missed its check: for six elements, differences between mean shifts were 0.32 V off, where 0.25 was allowed and predicting no change gives 0.44. That supports a large change's direction, and not its size. The other quantities are unchecked. No measured shift was compared for In. Measured with Sc alone, in other stacks: −0.05 V for a whole film of its oxide, with fixed charge taken out (Adachi et al., ECS Transactions 11(4), 157, 2007).", "limits": "There is no silicon channel, gate metal or fixed charge, and the layer was put at the interface by hand. The potentials have no explicit long-range electrostatics. PET-MAD's energies favour large dipoles more than r²SCAN's do, so it probably exaggerates differences between layers. The slab's free faces can set its gap. The melt's height is fixed by an assumed volume for each oxide, which the added thickness mostly repeats.", "note": "This is one small glass. Its step scatters from glass to glass by 0.6 to 1.2 V, depending on the layer, so only the mean of many is a prediction. A state's shares are as the DFT code divides it among the atoms, and another division would give other shares.", "zero_of_the_shifts": "The blank only adds HfO₂ to HfO₂, which should shift nothing, yet its vacuum step lies 0.26 ± 0.05 V from that of the stack with no layer, for an unknown cause. So the zero of these shifts is unsure by about that much, and those from the blank were mostly more negative than the measured ones. This layer's mean shift is negative from the blank and positive from the stack with no layer, so the calculation doesn't show which way it moves a threshold.", "threshold_shift_of_all_cells_V": {"mean": -0.006, "standard_error": 0.071, "cells": 124, "mean_from_the_stack_with_no_layer": 0.261}, "r2SCAN": {"vacuum_step_hafnia_less_silica_eV": -1.431, "slab_gap_eV": 3.899, "highest_filled_state_shares": {"Si": 0.0, "O": 0.95, "Hf": 0.05, "In": 0.0, "Sc": 0.0}, "lowest_empty_state_shares": {"Si": 0.0, "O": 0.49, "Hf": 0.2, "In": 0.27, "Sc": 0.04}, "threshold_shift_V": -0.048, "largest_force_left_eV_per_angstrom": 0.077, "dopants": {"In": {"effective_coordination_number": 4.86, "oxygen_bond_angstrom": 2.131, "share_of_its_oxygens_on_Si": 0.45, "share_of_its_oxygens_on_Hf": 0.64}, "Sc": {"effective_coordination_number": 5.05, "oxygen_bond_angstrom": 2.089, "share_of_its_oxygens_on_Si": 0.5, "share_of_its_oxygens_on_Hf": 0.54}}, "Si_O_Si_bridges": 41, "oxygens_on_one_Si": 14, "O_O_bonds": 0}, "structure_from_the_learned_potentials": {"cell_angstrom": [10.5, 10.5, 29.0], "elements": "Si O Si O O O O O O Si O O Si O O O Si O O O Si O O O Si O O O O O Si O Si Si Si Si Si Si O O O O O Si Si O O O Si O O Si O Si Si O O Si O Si O O O O Si O O O O O Si O O Hf O O O O O O O O Hf Hf O Hf O O Hf O O O O O O O O O Hf Hf Hf Hf Hf Hf Hf O Hf O O O O O Hf Hf Hf Hf O O O Hf O O O Hf O O O Hf O O O O O Hf Hf O O O O Hf O Hf O O O O In O Sc Sc O O Sc O O In O Sc O Sc O O O Sc", "tags": "00101001100001000111111100000101000011100011011011010110011001000110111021122122111211212121211222121211122111121121221122221122221212211212122111111111111111111111", "positions_angstrom": [[4.132, 8.754, 5.997], [2.688, 8.373, 5.295], [0.795, 7.303, 14.199], [7.721, 10.191, 6.358], [4.65, 6.768, 15.725], [3.812, 10.216, 6.605], [1.936, 1.716, 6.115], [4.102, 2.938, 10.288], [3.96, 9.254, 13.031], [5.612, 3.394, 6.709], [0.353, 2.418, 8.205], [10.269, 0.332, 6.711], [8.254, 7.881, 8.532], [9.301, 2.867, 10.37], [8.756, 3.938, 7.967], [3.432, 5.638, 8.415], [9.342, 2.672, 8.798], [1.79, 1.629, 10.637], [3.564, 6.36, 12.006], [6.698, 3.237, 10.757], [4.656, 6.739, 10.858], [5.292, 5.352, 10.251], [2.377, 9.309, 15.912], [1.551, 6.394, 10.227], [0.407, 1.832, 6.667], [3.043, 1.366, 8.385], [9.001, 9.326, 8.515], [4.945, 4.82, 6.285], [0.233, 7.231, 5.616], [1.154, 7.482, 12.617], [9.237, 6.753, 6.055], [3.785, 7.645, 9.797], [8.638, 3.799, 6.34], [2.546, 6.866, 9.04], [3.883, 5.871, 6.86], [1.753, 7.31, 6.142], [1.936, 6.262, 11.835], [7.186, 0.343, 12.728], [4.047, 0.331, 10.724], [9.83, 2.774, 5.84], [2.514, 5.866, 5.965], [5.71, 3.415, 8.313], [0.86, 2.486, 13.11], [1.487, 5.306, 18.827], [7.04, 8.724, 6.139], [7.867, 0.003, 14.19], [2.233, 6.929, 14.856], [8.46, 1.379, 8.321], [5.439, 3.783, 9.879], [0.403, 0.134, 12.514], [4.424, 7.41, 6.885], [7.397, 8.036, 11.487], [5.634, 8.903, 5.335], [8.131, 3.081, 11.484], [1.447, 1.278, 12.173], [9.16, 6.843, 7.678], [8.917, 5.226, 5.627], [3.275, 1.57, 9.963], [7.378, 9.679, 11.631], [3.354, 1.25, 6.816], [6.888, 8.104, 7.66], [7.988, 7.509, 10.057], [7.098, 3.296, 6.044], [4.581, 2.198, 6.305], [8.854, 0.055, 7.471], [3.87, 9.511, 18.5], [5.633, 0.797, 12.82], [1.863, 7.658, 7.762], [8.243, 7.415, 12.655], [5.837, 7.595, 11.504], [4.201, 0.161, 12.349], [8.114, 7.74, 5.392], [9.143, 1.601, 23.651], [4.964, 2.932, 16.541], [8.164, 6.705, 17.747], [6.334, 1.599, 23.701], [9.144, 5.104, 23.648], [5.377, 8.616, 20.298], [1.404, 3.35, 21.889], [3.899, 8.6, 23.652], [8.864, 10.417, 17.033], [9.504, 3.001, 14.916], [3.438, 0.168, 16.851], [10.438, 10.348, 23.277], [3.717, 4.152, 17.557], [3.091, 5.491, 16.074], [3.894, 1.606, 23.647], [2.089, 6.265, 17.677], [7.771, 1.601, 22.178], [1.602, 3.977, 15.478], [3.935, 6.849, 21.692], [2.283, 8.611, 20.135], [9.15, 8.602, 23.651], [0.143, 5.905, 19.418], [5.018, 9.905, 15.811], [3.891, 5.104, 23.652], [6.333, 5.099, 23.702], [3.929, 3.357, 21.692], [6.42, 6.405, 16.836], [5.188, 6.85, 23.278], [7.015, 10.224, 16.166], [2.522, 5.102, 22.176], [9.217, 3.072, 19.608], [3.984, 7.481, 19.583], [8.876, 6.725, 19.525], [6.654, 3.351, 21.888], [10.441, 6.85, 23.273], [7.822, 1.686, 19.958], [4.243, 4.109, 14.959], [8.166, 8.604, 20.034], [10.26, 6.058, 14.411], [9.18, 3.349, 21.694], [7.958, 3.623, 16.05], [8.688, 10.324, 19.1], [7.771, 5.101, 22.177], [1.372, 10.397, 19.55], [9.183, 10.349, 21.694], [1.084, 5.101, 23.699], [0.406, 0.943, 15.508], [5.18, 10.431, 19.647], [1.084, 1.599, 23.705], [6.34, 8.602, 23.703], [6.657, 10.35, 21.886], [5.183, 3.351, 23.275], [7.135, 8.232, 15.829], [1.188, 3.701, 18.509], [6.659, 6.852, 21.891], [5.191, 10.349, 23.276], [1.407, 10.351, 21.889], [3.934, 10.347, 21.695], [6.354, 4.316, 17.148], [9.184, 6.852, 21.691], [5.175, 6.593, 18.37], [2.526, 8.602, 22.178], [2.52, 1.601, 22.178], [2.684, 1.412, 20.121], [8.133, 4.912, 20.031], [1.41, 6.852, 21.884], [2.704, 5.229, 19.978], [10.434, 3.349, 23.278], [1.626, 0.686, 17.702], [7.775, 8.601, 22.179], [1.09, 8.599, 23.701], [10.27, 1.269, 19.591], [8.113, 1.652, 12.347], [10.395, 8.47, 14.935], [8.494, 7.245, 14.616], [6.684, 10.283, 18.317], [9.81, 1.09, 13.909], [0.363, 9.747, 16.544], [6.738, 1.975, 15.934], [7.613, 5.446, 15.294], [0.536, 2.642, 16.607], [10.46, 9.266, 18.638], [9.212, 3.258, 17.577], [3.299, 3.183, 19.335], [3.444, 1.794, 15.658], [10.344, 4.297, 13.456], [8.646, 4.21, 12.46], [3.832, 8.406, 14.809], [4.578, 1.645, 18.195], [1.528, 4.866, 12.5], [2.993, 1.216, 12.883], [2.788, 2.979, 14.181]]}, "structure_after_r2SCAN": {"cell_angstrom": [10.5, 10.5, 29.0], "elements": "Si O Si O O O O O O Si O O Si O O O Si O O O Si O O O Si O O O O O Si O Si Si Si Si Si Si O O O O O Si Si O O O Si O O Si O Si Si O O Si O Si O O O O Si O O O O O Si O O Hf O O O O O O O O Hf Hf O Hf O O Hf O O O O O O O O O Hf Hf Hf Hf Hf Hf Hf O Hf O O O O O Hf Hf Hf Hf O O O Hf O O O Hf O O O Hf O O O O O Hf Hf O O O O Hf O Hf O O O O In O Sc Sc O O Sc O O In O Sc O Sc O O O Sc", "tags": "00101001100001000111111100000101000011100011011011010110011001000110111021122122111211212121211222121211122111121121221122221122221212211212122111111111111111111111", "positions_angstrom": [[4.132, 8.754, 5.997], [2.688, 8.373, 5.295], [0.633, 7.307, 14.129], [7.721, 10.191, 6.358], [4.458, 6.734, 15.696], [3.812, 10.216, 6.605], [1.936, 1.716, 6.115], [4.06, 2.926, 10.287], [3.86, 9.208, 12.971], [5.612, 3.394, 6.709], [0.353, 2.418, 8.205], [10.269, 0.332, 6.711], [8.254, 7.881, 8.532], [9.271, 2.864, 10.372], [8.756, 3.938, 7.967], [3.432, 5.638, 8.415], [9.342, 2.672, 8.798], [1.727, 1.639, 10.613], [3.488, 6.344, 12.022], [6.651, 3.21, 10.742], [4.608, 6.706, 10.894], [5.237, 5.324, 10.275], [2.185, 9.299, 15.836], [1.534, 6.366, 10.201], [0.407, 1.832, 6.667], [3.043, 1.366, 8.385], [9.001, 9.326, 8.515], [4.945, 4.82, 6.285], [0.233, 7.231, 5.616], [1.03, 7.449, 12.553], [9.237, 6.753, 6.055], [3.772, 7.632, 9.821], [8.638, 3.799, 6.34], [2.546, 6.866, 9.04], [3.883, 5.871, 6.86], [1.753, 7.31, 6.142], [1.862, 6.233, 11.816], [7.067, 0.329, 12.666], [3.967, 0.309, 10.702], [9.83, 2.774, 5.84], [2.514, 5.866, 5.965], [5.71, 3.415, 8.313], [0.741, 2.436, 13.07], [1.27, 5.36, 18.732], [7.04, 8.724, 6.139], [7.732, -0.022, 14.128], [2.068, 6.93, 14.792], [8.46, 1.379, 8.321], [5.397, 3.767, 9.874], [0.284, 0.099, 12.439], [4.424, 7.41, 6.885], [7.343, 8.033, 11.467], [5.634, 8.903, 5.335], [8.078, 3.061, 11.464], [1.338, 1.238, 12.125], [9.16, 6.843, 7.678], [8.917, 5.226, 5.627], [3.222, 1.569, 9.959], [7.243, 9.678, 11.557], [3.354, 1.25, 6.816], [6.888, 8.104, 7.66], [7.942, 7.503, 10.046], [7.098, 3.296, 6.044], [4.581, 2.198, 6.305], [8.854, 0.055, 7.471], [3.731, 9.45, 18.397], [5.518, 0.783, 12.795], [1.863, 7.658, 7.762], [8.239, 7.497, 12.64], [5.807, 7.526, 11.551], [4.094, 0.128, 12.322], [8.114, 7.74, 5.392], [8.887, 1.64, 23.57], [4.763, 2.907, 16.511], [7.964, 6.748, 17.66], [6.078, 1.637, 23.62], [8.888, 5.142, 23.568], [5.136, 8.619, 20.275], [1.148, 3.389, 21.809], [3.643, 8.638, 23.571], [8.654, 10.411, 16.953], [9.359, 2.964, 14.885], [3.231, 0.14, 16.796], [10.182, 10.387, 23.197], [3.517, 4.151, 17.492], [2.887, 5.47, 15.994], [3.638, 1.645, 23.566], [1.933, 6.304, 17.598], [7.515, 1.639, 22.098], [1.402, 3.968, 15.364], [3.679, 6.888, 21.612], [2.061, 8.663, 20.049], [8.894, 8.64, 23.571], [-0.056, 6.024, 19.289], [4.816, 9.898, 15.751], [3.635, 5.142, 23.572], [6.077, 5.138, 23.622], [3.673, 3.396, 21.612], [6.213, 6.367, 16.787], [4.932, 6.889, 23.197], [6.817, 10.199, 16.069], [2.266, 5.14, 22.096], [8.896, 3.099, 19.517], [3.762, 7.493, 19.494], [8.664, 6.787, 19.441], [6.398, 3.389, 21.808], [10.185, 6.889, 23.193], [7.52, 1.715, 19.876], [4.077, 4.079, 14.914], [7.9, 8.643, 19.962], [10.117, 6.052, 14.376], [8.924, 3.388, 21.614], [7.743, 3.577, 15.934], [8.432, 10.344, 19.008], [7.515, 5.139, 22.097], [1.073, 10.423, 19.515], [8.927, 10.387, 21.613], [0.828, 5.14, 23.619], [0.233, 0.917, 15.471], [4.978, 10.41, 19.573], [0.828, 1.638, 23.624], [6.084, 8.64, 23.623], [6.401, 10.388, 21.805], [4.927, 3.389, 23.195], [6.909, 8.21, 15.731], [0.965, 3.766, 18.395], [6.403, 6.89, 21.811], [4.935, 10.387, 23.196], [1.151, 10.389, 21.809], [3.678, 10.386, 21.614], [6.173, 4.282, 17.087], [8.928, 6.89, 21.611], [5.023, 6.581, 18.361], [2.27, 8.64, 22.097], [2.264, 1.64, 22.098], [2.362, 1.467, 20.047], [7.916, 4.965, 19.94], [1.154, 6.891, 21.803], [2.461, 5.272, 19.903], [10.178, 3.388, 23.197], [1.416, 0.605, 17.667], [7.519, 8.639, 22.098], [0.834, 8.638, 23.62], [9.984, 1.312, 19.486], [8.024, 1.619, 12.3], [10.233, 8.475, 14.864], [8.332, 7.207, 14.602], [6.463, 10.279, 18.222], [9.683, 1.034, 13.842], [0.171, 9.716, 16.504], [6.513, 1.94, 15.843], [7.425, 5.416, 15.229], [0.298, 2.656, 16.521], [10.191, 9.255, 18.608], [8.966, 3.26, 17.491], [3.057, 3.208, 19.268], [3.233, 1.782, 15.628], [10.274, 4.272, 13.466], [8.566, 4.171, 12.475], [3.675, 8.386, 14.764], [4.349, 1.625, 18.167], [1.454, 4.837, 12.49], [2.872, 1.161, 12.858], [2.646, 2.95, 14.118]]}, "run_times": ["melt and quench of 2 cells with the learned potential PET-MAD, 64 runs (164 atoms): 2,433 to 5,319 s each on 4 vCPUs (AMD EPYC, Intel Xeon).", "r²SCAN relaxation, 126 runs (164 atoms): 102 to 1,076 s each on 16 vCPUs (AMD EPYC, Intel Xeon).", "HSE06 single point, 4 runs (164 atoms): 652 to 1,494 s each on 16 vCPUs (AMD EPYC, Intel Xeon)."]}